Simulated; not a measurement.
{"formula": "RbLaTa2O7", "space_group": "P4/mmm", "property": "spin–orbit splittings at the band edges", "method": {"name": "r²SCAN with spin–orbit coupling", "program": "dft", "known_error": "In our tests on 11 semiconductors with no atom heavier than tellurium, r²SCAN's split-off energies were typically 5% under the measured ones (in Carrier and Wei, arXiv:cond-mat/0403409), while its gaps are usually too narrow, and its spin splittings have had only one test against measurement (Sakano et al., arXiv:1205.3005)."}, "notes": ["The bands, and so the gap, were made self-consistent with spin–orbit coupling, with no atom moved.", "The crystal has an inversion, which with time reversal keeps every level twofold, so no band's spins are split.", "The remaining notes are on the crystal's structure and ground state.", "The gap in r²SCAN is typically 20 to 30% too narrow, by our tests."], "structure": {"cell": {"a": 3.876, "c": 11.238}, "sites": [["Rb", "1a", 0, 0, 0], ["La", "1b", 0, 0, 0.5], ["Ta", "2h", 0.5, 0.5, 0.2961], ["O", "1d", 0.5, 0.5, 0.5], ["O", "2h", 0.5, 0.5, 0.1375], ["O", "4i", 0, 0.5, 0.3345]], "relaxed_in": "r²SCAN", "starting_structure": "a calculated one from the Materials Project"}, "values": {"r²SCAN_gap_without_the_coupling_eV": 2.84, "r²SCAN_gap_with_the_coupling_eV": 2.84, "valence_top_at": "M", "conduction_bottom_at": "Γ", "valence_spin_splitting_meV": 0, "valence_spin_splitting_coefficient_α_eV_Å": 0, "conduction_spin_splitting_meV": 0, "conduction_spin_splitting_coefficient_α_eV_Å": 0}, "measured": ["Measured: band gap 3.88 eV (powder, diffuse reflectance).", "Measured: optical gap 3.88 eV (roughly, at an unstated temperature, from a Tauc plot, on a powder)."], "ground_state": {"method": "r²SCAN", "program": "dft", "energy_above_hull_meV_per_atom": 14, "magnetic_order": "none"}, "notes_on_the_results": {"notes": ["Without the coupling, neither edge is a threefold level that lies clear of the other bands, so no split-off energy is given."]}, "run_times": {"this_property": ["r²SCAN+SOC single point with band energies (11 atoms, 50 k-points, with a search for the band edges over many further k-points): 12 s on 16 vCPUs (AMD EPYC)."]}}